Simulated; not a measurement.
{"formula": "HfZrPd4In2", "space_group": "P-6m2", "property": "orbital make-up of the electronic states", "method": {"name": "r²SCAN, with Löwdin's projections of the states", "program": "our DFT code", "known_error": "In our tests on 61 crystals, our DFT code and VASP agreed within 0.05 eV on a centre and 1 point on a share nine times in ten, but another choice of orbitals often changes a share by 10 to 60% of itself, and typically moves a centre by 0.1 eV, or by 0.3 for an early metal's d and 0.7 for a metal's p."}, "notes": ["Our DFT code projects the states on free atoms' orbitals, made orthogonal by Löwdin's method, and our own script averages over energy, so counts and shares are approximate.", "A shell's centre is the mean energy of the middle 80% of its filled states, over all its element's atoms, and its marks are the means around their 10% and 90% points. Its count includes its share of the bonds, so a formally empty shell has one too.", "Energies are from the Fermi level, and states are counted down to −12 eV, or −17 for Hf 5d, Zr 4d, In 5s and In 5p. A shell may have gaps between its marks, so its centre is a mean and needn't be a level. Weight in a distant band can pull a mark far out, and the centre too.", "Densities of states are of both spins, and are converged to about 5%, except beside narrow peaks and in dips. Those at the Fermi level are averaged over about 0.1 eV, so beside a steep edge they take in its tail.", "The rest of the states lies in shells that aren't named, such as most elements' outer s, or in no orbital, as between the atoms. Most metals' empty p shells aren't projected on, so their neighbours' counts and shares take in part of that weight.", "These states are calculated without spin–orbit coupling, which would split Hf 5d and In 5p."], "structure": {"cell": {"a": 4.483, "c": 8.48}, "sites": [["Hf", "1a", 0, 0, 0], ["Zr", "1d", "1/3", "2/3", 0.5], ["Pd", "2g", 0, 0, 0.3377], ["Pd", "2h", "1/3", "2/3", 0.16], ["In", "2i", "2/3", "1/3", 0.25]], "relaxed_in": "r²SCAN", "starting_structure": "a calculated one from the Open Quantum Materials Database"}, "values": {"filled_shells": {"Hf 5d": {"electrons_per_atom": 2.7, "centre_eV": -2.48, "lower_mark_eV": -5.5, "upper_mark_eV": -0.3}, "Zr 4d": {"electrons_per_atom": 2.8, "centre_eV": -2.26, "lower_mark_eV": -5.3, "upper_mark_eV": -0.2}, "Pd 4d": {"electrons_per_atom": 9.2, "centre_eV": -3.54, "lower_mark_eV": -4.9, "upper_mark_eV": -2.1}, "In 5s": {"electrons_per_atom": 1.2, "centre_eV": -6.18, "lower_mark_eV": -7.9, "upper_mark_eV": -1.7}, "In 5p": {"electrons_per_atom": 2.3, "centre_eV": -2.91, "lower_mark_eV": -5.5, "upper_mark_eV": -0.3}}, "states_at_the_fermi_level_per_eV_per_atom": 0.58, "mean_states_per_eV_per_atom_in_ranges_from_the_fermi_level": {"−1.5 to 0 eV": 0.51, "−0.3 to 0 eV": 0.65, "0 to 0.3 eV": 0.44, "0 to 1.5 eV": 0.45}, "shares_at_the_fermi_level_percent": {"In 5p": 27, "Zr 4d": 24, "Hf 5d": 20, "Pd 4d": 15, "In 5s": 1, "the rest": 12}, "states_at_the_fermi_level_per_eV_per_atom_of_its_element": {"Hf 5d": 0.92, "Zr 4d": 1.11, "Pd 4d": 0.18, "In 5s": 0.027, "In 5p": 0.63}}, "ground_state": {"method": "r²SCAN", "program": "our DFT code", "energy_above_hull_meV_per_atom": 65, "magnetic_order": "none"}, "notes_on_the_results": {"notes": ["Within 1.5 eV of the Fermi level the density of states, per eV and atom and averaged over about 0.1 eV, is highest (0.67) at +0.50 eV. Within 1.5 eV of the Fermi level it is lowest (0.23) at +1.40 eV."]}, "run_times": {"this_property": ["Our DFT code, r²SCAN single point with density of states (8 atoms, 405 k-points, 2,312-point k-mesh for the density of states): 2.2 min on 4 vCPUs (Intel Xeon)."]}}